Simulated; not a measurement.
{"formula": "CuAu5In2", "space_group": "Pbam", "property": "plasma frequency and Fermi velocity", "method": {"name": "r²SCAN", "program": "The DFT code and BoltzTraP2 26.3.1", "known_error": "In our tests on 28 metals, its plasma frequencies missed the measured ones by 13% in the median and were mostly too high, most of all in the magnets Fe and FeSn, at 1.7 and 2.6 times the measured."}, "notes": ["BoltzTraP2 interpolated the bands from 6054 irreducible k-points. The sums over the Fermi surface are at 300 K, without spin–orbit coupling. The plasma frequency is Drude's, unscreened. All electrons are taken to have one mean free path λ, which isn't calculated. Correlations that make electrons heavier are left out."], "values": {"plasma_frequency_eV": 7.06, "rms_fermi_velocity_1e5_m_per_s": 11.2, "resistivity_times_mean_free_path_1e-16_ohm_m2": 11.4, "lowest_plasma_frequency_eV": 6.82, "highest_plasma_frequency_eV": 7.32, "resistivity_times_mean_free_path_along_best_axis_1e-16_ohm_m2": 11.0, "resistivity_times_mean_free_path_along_worst_axis_1e-16_ohm_m2": 11.9}, "structure": {"cell": {"a": 5.694, "b": 11.601, "c": 4.326}, "sites": [["Cu", "2a", 0, 0, 0], ["Au", "2c", 0, 0.5, 0], ["Au", "4g", 0.0122, 0.2363, 0], ["Au", "4h", 0.1997, 0.9033, 0.5], ["In", "4h", 0.2055, 0.6416, 0.5]], "relaxed_in": "r²SCAN", "starting_structure": "a calculated one from the Alexandria database"}, "ground_state": {"method": "r²SCAN", "program": "dft", "energy_above_hull_meV_per_atom": 46, "magnetic_order": "none"}, "notes_on_the_results": {"notes": ["The plasma frequency is 7.32 eV along c, 7.03 along b and 6.82 along a, with a root mean square of 7.06. On their own k-mesh, these sums have 0.27 states per eV and atom at the Fermi level.", "The resistivity times λ is 11.0 × 10⁻¹⁶ Ω m² along c, 11.5 along b and 11.9 along a, with a harmonic mean of 11.4."]}, "run_times": {"this_property": ["r²SCAN single point with band energies, 23 runs (16 atoms, 180 k-points): from 16 s (bands at 56 k-points) to 85 s (bands at 320 k-points) on 16 vCPUs, summing to 19 min.", "BoltzTraP2, band interpolation and Boltzmann transport, 5 runs (16 atoms, 8 bands): from 10 s (56 irreducible k-points) to 45 s (2,232 irreducible k-points) on 4 vCPUs (AMD EPYC), summing to 1.7 min.", "BoltzTraP2, band interpolation and Boltzmann transport (16 atoms, 8 bands, 6,054 irreducible k-points): 2.1 min on 32 vCPUs (Intel Xeon).", "Together these used 6.2 vCPU-hours."]}}